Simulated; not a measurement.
{"series": "A molecule breaks one of a surface atom's bonds (the proton's relay: none; the surface: β-Si₃N₄(0001) with 6.0 OH and 6.0 NH per nm²; the site: 1; the bond: to *NH (a back bond); the atom's end groups: F; the atom's bonds to the solid: 3)", "what_changes": "the etchant", "about": "These values are gathered from the members' own records, and the series may have further members that aren't given here. A pair of members is compared in the methods that have both. The methods disagree on it if two put it in opposite orders, each by more than any stated margin, and it's otherwise too close to tell if one is within that margin. Signs are counted likewise. A percentage is null where the mean size is within the margin. Agreement between methods doesn't show that they're right.", "quantities": [{"quantity": "the barrier from the lowest earlier minimum on the surface to the saddle, in eV", "methods_and_checks": ["Plane-wave PAW DFT on slabs in VASP 6.6.1, with no zero-point terms. A learned potential proposed the structures, r²SCAN+rVV10 converged them, and any other method is a single point on those. Where 17 saddles from the same search were set against experiments, mostly for small molecules on silicon and metals, r²SCAN+rVV10's energy from the gas was off by 0.38 eV on average (70% of their mean size), and too low in 16. Against seven measured activation energies of eliminations from silanes, halodisilanes and germanes in the gas, r²SCAN+rVV10 with zero-point terms was off by 0.18 eV on average (8%), and missed our mark on the changes between like reactions (0.28 eV off, or about 100% of their mean size). On those molecules ωB97M-V (7%) and CCSD(T) (5%) met our marks. The highest step of one atom's removal didn't predict the measured activation energies of eight whole etches of Si and SiO₂, and missed our mark. Three of those, all by halogens or their atoms, had a stage for which no path to a stable product was found, and the other five were off by 0.8 eV on average (about 80%). These checks, and any counts of repeated searches, are from calculations in our DFT code, another code. The quickest 26 of 28 steps that were searched afresh in both codes had the same sort of outcome, though in one a search found only a part of the path. Their r²SCAN+rVV10 barriers and other energies differed by a mean 0.018 eV (under 2%), and by at most 0.05 eV but for two reaction energies (0.13 and 0.28 eV), whose searches probably found different products. The other 2 weren't compared. RPBE has no dispersion term, so can put a state that dispersion binds, as it does a large adsorbed molecule, far too high. The methods' agreement is therefore also counted without it. A value “on a cluster” is a hybrid's on the slab, corrected to the named method on a cluster that is cut from it, and so isn't independent of that hybrid's."], "members": [{"member": "HCl", "note": "Its own record lists a doubt. The bond may stay as a dative one, so this is an addition across it.", "r²SCAN+rVV10": 1.17, "CCSD(T) on a cluster": 1.36, "HSE06-D3(BJ)": 1.2, "rev-vdW-DF2": 1.13, "RPBE": 1.5, "ωB97M-V on a cluster": 1.26}, {"member": "HF", "note": "Its own record lists a doubt. The bond may stay as a dative one, so this is an addition across it.", "r²SCAN+rVV10": 1.27, "CCSD(T) on a cluster": 1.51, "HSE06-D3(BJ)": 1.41, "rev-vdW-DF2": 1.27, "RPBE": 1.57, "ωB97M-V on a cluster": 1.38}, {"member": "H₂O", "note": "Its own record lists a doubt. The bond may stay as a dative one, so this is an addition across it.", "r²SCAN+rVV10": 1.86, "CCSD(T) on a cluster": 2.05, "HSE06-D3(BJ)": 1.92, "rev-vdW-DF2": 1.78, "RPBE": 2.15, "ωB97M-V on a cluster": 1.98}], "agreement": {"margin": 0.03, "all methods but CCSD(T) on a cluster and RPBE and ωB97M-V on a cluster": {"on_each_member's_sign": {"agree": 3, "disagree": 0}, "on_each_pair's_order": {"agree": 3, "disagree": 0}}, "all methods": {"on_each_member's_sign": {"agree": 3, "disagree": 0}, "on_each_pair's_order": {"agree": 3, "disagree": 0}}, "HSE06-D3(BJ) against r²SCAN+rVV10": {"on_each_member's_sign": {"agree": 3, "disagree": 0}, "on_each_pair's_order": {"agree": 3, "disagree": 0}, "mean_difference": 0.0767, "mean_absolute_difference_as_percent_of_the_mean_size": 5.3, "mean_absolute_difference_in_changes_between_members_as_percent_of_their_mean_size": 15.9}, "rev-vdW-DF2 against r²SCAN+rVV10": {"on_each_member's_sign": {"agree": 3, "disagree": 0}, "on_each_pair's_order": {"agree": 3, "disagree": 0}, "mean_difference": -0.04, "mean_absolute_difference_as_percent_of_the_mean_size": 2.8, "mean_absolute_difference_in_changes_between_members_as_percent_of_their_mean_size": 11.6}, "CCSD(T) on a cluster against r²SCAN+rVV10": {"on_each_member's_sign": {"agree": 3, "disagree": 0}, "on_each_pair's_order": {"agree": 3, "disagree": 0}, "mean_difference": 0.207, "mean_absolute_difference_as_percent_of_the_mean_size": 14.4, "mean_absolute_difference_in_changes_between_members_as_percent_of_their_mean_size": 7.2}, "RPBE against r²SCAN+rVV10": {"on_each_member's_sign": {"agree": 3, "disagree": 0}, "on_each_pair's_order": {"agree": 3, "disagree": 0}, "mean_difference": 0.307, "mean_absolute_difference_as_percent_of_the_mean_size": 21.4, "mean_absolute_difference_in_changes_between_members_as_percent_of_their_mean_size": 5.8}, "ωB97M-V on a cluster against r²SCAN+rVV10": {"on_each_member's_sign": {"agree": 3, "disagree": 0}, "on_each_pair's_order": {"agree": 3, "disagree": 0}, "mean_difference": 0.107, "mean_absolute_difference_as_percent_of_the_mean_size": 7.4, "mean_absolute_difference_in_changes_between_members_as_percent_of_their_mean_size": 4.3}}}, {"quantity": "the largest rise on the whole way from the reactants to the products, any desorption included, in eV", "methods_and_checks": ["Plane-wave PAW DFT on slabs in VASP 6.6.1, with no zero-point terms. A learned potential proposed the structures, r²SCAN+rVV10 converged them, and any other method is a single point on those. Where 17 saddles from the same search were set against experiments, mostly for small molecules on silicon and metals, r²SCAN+rVV10's energy from the gas was off by 0.38 eV on average (70% of their mean size), and too low in 16. Against seven measured activation energies of eliminations from silanes, halodisilanes and germanes in the gas, r²SCAN+rVV10 with zero-point terms was off by 0.18 eV on average (8%), and missed our mark on the changes between like reactions (0.28 eV off, or about 100% of their mean size). On those molecules ωB97M-V (7%) and CCSD(T) (5%) met our marks. The highest step of one atom's removal didn't predict the measured activation energies of eight whole etches of Si and SiO₂, and missed our mark. Three of those, all by halogens or their atoms, had a stage for which no path to a stable product was found, and the other five were off by 0.8 eV on average (about 80%). These checks, and any counts of repeated searches, are from calculations in our DFT code, another code. The quickest 26 of 28 steps that were searched afresh in both codes had the same sort of outcome, though in one a search found only a part of the path. Their r²SCAN+rVV10 barriers and other energies differed by a mean 0.018 eV (under 2%), and by at most 0.05 eV but for two reaction energies (0.13 and 0.28 eV), whose searches probably found different products. The other 2 weren't compared. RPBE has no dispersion term, so can put a state that dispersion binds, as it does a large adsorbed molecule, far too high. The methods' agreement is therefore also counted without it. A value “on a cluster” is a hybrid's on the slab, corrected to the named method on a cluster that is cut from it, and so isn't independent of that hybrid's."], "members": [{"member": "HCl", "note": "Its own record lists a doubt. The bond may stay as a dative one, so this is an addition across it.", "r²SCAN+rVV10": 1.17, "CCSD(T) on a cluster": 1.36, "HSE06-D3(BJ)": 1.2, "rev-vdW-DF2": 1.13, "RPBE": 1.5, "ωB97M-V on a cluster": 1.26}, {"member": "HF", "note": "Its own record lists a doubt. The bond may stay as a dative one, so this is an addition across it.", "r²SCAN+rVV10": 1.27, "CCSD(T) on a cluster": 1.51, "HSE06-D3(BJ)": 1.41, "rev-vdW-DF2": 1.27, "RPBE": 1.57, "ωB97M-V on a cluster": 1.38}, {"member": "H₂O", "note": "Its own record lists a doubt. The bond may stay as a dative one, so this is an addition across it.", "r²SCAN+rVV10": 1.86, "CCSD(T) on a cluster": 2.05, "HSE06-D3(BJ)": 1.92, "rev-vdW-DF2": 1.78, "RPBE": 2.15, "ωB97M-V on a cluster": 1.98}], "agreement": {"margin": 0.03, "all methods but CCSD(T) on a cluster and RPBE and ωB97M-V on a cluster": {"on_each_member's_sign": {"agree": 3, "disagree": 0}, "on_each_pair's_order": {"agree": 3, "disagree": 0}}, "all methods": {"on_each_member's_sign": {"agree": 3, "disagree": 0}, "on_each_pair's_order": {"agree": 3, "disagree": 0}}, "HSE06-D3(BJ) against r²SCAN+rVV10": {"on_each_member's_sign": {"agree": 3, "disagree": 0}, "on_each_pair's_order": {"agree": 3, "disagree": 0}, "mean_difference": 0.0767, "mean_absolute_difference_as_percent_of_the_mean_size": 5.3, "mean_absolute_difference_in_changes_between_members_as_percent_of_their_mean_size": 15.9}, "rev-vdW-DF2 against r²SCAN+rVV10": {"on_each_member's_sign": {"agree": 3, "disagree": 0}, "on_each_pair's_order": {"agree": 3, "disagree": 0}, "mean_difference": -0.04, "mean_absolute_difference_as_percent_of_the_mean_size": 2.8, "mean_absolute_difference_in_changes_between_members_as_percent_of_their_mean_size": 11.6}, "CCSD(T) on a cluster against r²SCAN+rVV10": {"on_each_member's_sign": {"agree": 3, "disagree": 0}, "on_each_pair's_order": {"agree": 3, "disagree": 0}, "mean_difference": 0.207, "mean_absolute_difference_as_percent_of_the_mean_size": 14.4, "mean_absolute_difference_in_changes_between_members_as_percent_of_their_mean_size": 7.2}, "RPBE against r²SCAN+rVV10": {"on_each_member's_sign": {"agree": 3, "disagree": 0}, "on_each_pair's_order": {"agree": 3, "disagree": 0}, "mean_difference": 0.307, "mean_absolute_difference_as_percent_of_the_mean_size": 21.4, "mean_absolute_difference_in_changes_between_members_as_percent_of_their_mean_size": 5.8}, "ωB97M-V on a cluster against r²SCAN+rVV10": {"on_each_member's_sign": {"agree": 3, "disagree": 0}, "on_each_pair's_order": {"agree": 3, "disagree": 0}, "mean_difference": 0.107, "mean_absolute_difference_as_percent_of_the_mean_size": 7.4, "mean_absolute_difference_in_changes_between_members_as_percent_of_their_mean_size": 4.3}}}, {"quantity": "the saddle's energy from the gas, in eV", "methods_and_checks": ["Plane-wave PAW DFT on slabs in VASP 6.6.1, with no zero-point terms. A learned potential proposed the structures, r²SCAN+rVV10 converged them, and any other method is a single point on those. Where 17 saddles from the same search were set against experiments, mostly for small molecules on silicon and metals, r²SCAN+rVV10's energy from the gas was off by 0.38 eV on average (70% of their mean size), and too low in 16. Against seven measured activation energies of eliminations from silanes, halodisilanes and germanes in the gas, r²SCAN+rVV10 with zero-point terms was off by 0.18 eV on average (8%), and missed our mark on the changes between like reactions (0.28 eV off, or about 100% of their mean size). On those molecules ωB97M-V (7%) and CCSD(T) (5%) met our marks. The highest step of one atom's removal didn't predict the measured activation energies of eight whole etches of Si and SiO₂, and missed our mark. Three of those, all by halogens or their atoms, had a stage for which no path to a stable product was found, and the other five were off by 0.8 eV on average (about 80%). These checks, and any counts of repeated searches, are from calculations in our DFT code, another code. The quickest 26 of 28 steps that were searched afresh in both codes had the same sort of outcome, though in one a search found only a part of the path. Their r²SCAN+rVV10 barriers and other energies differed by a mean 0.018 eV (under 2%), and by at most 0.05 eV but for two reaction energies (0.13 and 0.28 eV), whose searches probably found different products. The other 2 weren't compared. RPBE has no dispersion term, so can put a state that dispersion binds, as it does a large adsorbed molecule, far too high. The methods' agreement is therefore also counted without it. A value “on a cluster” is a hybrid's on the slab, corrected to the named method on a cluster that is cut from it, and so isn't independent of that hybrid's."], "members": [{"member": "HCl", "note": "Its own record lists a doubt. The bond may stay as a dative one, so this is an addition across it.", "r²SCAN+rVV10": 0.79, "CCSD(T) on a cluster": 1.0, "HSE06-D3(BJ)": 0.84, "rev-vdW-DF2": 0.79, "RPBE": 1.46, "ωB97M-V on a cluster": 0.9}, {"member": "HF", "note": "Its own record lists a doubt. The bond may stay as a dative one, so this is an addition across it.", "r²SCAN+rVV10": 0.65, "CCSD(T) on a cluster": 0.96, "HSE06-D3(BJ)": 0.85, "rev-vdW-DF2": 0.69, "RPBE": 1.27, "ωB97M-V on a cluster": 0.82}, {"member": "H₂O", "note": "Its own record lists a doubt. The bond may stay as a dative one, so this is an addition across it.", "r²SCAN+rVV10": 1.24, "CCSD(T) on a cluster": 1.52, "HSE06-D3(BJ)": 1.37, "rev-vdW-DF2": 1.24, "RPBE": 1.97, "ωB97M-V on a cluster": 1.44}], "agreement": {"margin": 0.03, "all methods but CCSD(T) on a cluster and RPBE and ωB97M-V on a cluster": {"on_each_member's_sign": {"agree": 3, "disagree": 0}, "on_each_pair's_order": {"agree": 2, "disagree": 0, "too_close_to_tell": 1}}, "all methods": {"on_each_member's_sign": {"agree": 3, "disagree": 0}, "on_each_pair's_order": {"agree": 2, "disagree": 0, "too_close_to_tell": 1}}, "HSE06-D3(BJ) against r²SCAN+rVV10": {"on_each_member's_sign": {"agree": 3, "disagree": 0}, "on_each_pair's_order": {"agree": 2, "disagree": 0, "too_close_to_tell": 1}, "mean_difference": 0.127, "mean_absolute_difference_as_percent_of_the_mean_size": 14.2, "mean_absolute_difference_in_changes_between_members_as_percent_of_their_mean_size": 25.4}, "rev-vdW-DF2 against r²SCAN+rVV10": {"on_each_member's_sign": {"agree": 3, "disagree": 0}, "on_each_pair's_order": {"agree": 3, "disagree": 0}, "mean_difference": 0.0133, "mean_absolute_difference_as_percent_of_the_mean_size": 1.5, "mean_absolute_difference_in_changes_between_members_as_percent_of_their_mean_size": 6.8}, "CCSD(T) on a cluster against r²SCAN+rVV10": {"on_each_member's_sign": {"agree": 3, "disagree": 0}, "on_each_pair's_order": {"agree": 3, "disagree": 0}, "mean_difference": 0.267, "mean_absolute_difference_as_percent_of_the_mean_size": 29.9, "mean_absolute_difference_in_changes_between_members_as_percent_of_their_mean_size": 16.9}, "RPBE against r²SCAN+rVV10": {"on_each_member's_sign": {"agree": 3, "disagree": 0}, "on_each_pair's_order": {"agree": 3, "disagree": 0}, "mean_difference": 0.673, "mean_absolute_difference_as_percent_of_the_mean_size": 75.4, "mean_absolute_difference_in_changes_between_members_as_percent_of_their_mean_size": 18.6}, "ωB97M-V on a cluster against r²SCAN+rVV10": {"on_each_member's_sign": {"agree": 3, "disagree": 0}, "on_each_pair's_order": {"agree": 3, "disagree": 0}, "mean_difference": 0.16, "mean_absolute_difference_as_percent_of_the_mean_size": 17.9, "mean_absolute_difference_in_changes_between_members_as_percent_of_their_mean_size": 15.3}}}, {"quantity": "the adsorption energy, in eV", "methods_and_checks": ["Plane-wave PAW DFT on slabs in VASP 6.6.1, with no zero-point terms. A learned potential proposed the structures, r²SCAN+rVV10 converged them, and any other method is a single point on those. Where 17 saddles from the same search were set against experiments, mostly for small molecules on silicon and metals, r²SCAN+rVV10's energy from the gas was off by 0.38 eV on average (70% of their mean size), and too low in 16. Against seven measured activation energies of eliminations from silanes, halodisilanes and germanes in the gas, r²SCAN+rVV10 with zero-point terms was off by 0.18 eV on average (8%), and missed our mark on the changes between like reactions (0.28 eV off, or about 100% of their mean size). On those molecules ωB97M-V (7%) and CCSD(T) (5%) met our marks. The highest step of one atom's removal didn't predict the measured activation energies of eight whole etches of Si and SiO₂, and missed our mark. Three of those, all by halogens or their atoms, had a stage for which no path to a stable product was found, and the other five were off by 0.8 eV on average (about 80%). These checks, and any counts of repeated searches, are from calculations in our DFT code, another code. The quickest 26 of 28 steps that were searched afresh in both codes had the same sort of outcome, though in one a search found only a part of the path. Their r²SCAN+rVV10 barriers and other energies differed by a mean 0.018 eV (under 2%), and by at most 0.05 eV but for two reaction energies (0.13 and 0.28 eV), whose searches probably found different products. The other 2 weren't compared. RPBE has no dispersion term, so can put a state that dispersion binds, as it does a large adsorbed molecule, far too high. The methods' agreement is therefore also counted without it. A value “on a cluster” is a hybrid's on the slab, corrected to the named method on a cluster that is cut from it, and so isn't independent of that hybrid's."], "members": [{"member": "HCl", "note": "Its own record lists a doubt. The bond may stay as a dative one, so this is an addition across it.", "r²SCAN+rVV10": -0.38, "CCSD(T) on a cluster": -0.35, "HSE06-D3(BJ)": -0.36, "rev-vdW-DF2": -0.34, "RPBE": -0.04, "ωB97M-V on a cluster": -0.36}, {"member": "HF", "note": "Its own record lists a doubt. The bond may stay as a dative one, so this is an addition across it.", "r²SCAN+rVV10": -0.63, "CCSD(T) on a cluster": -0.55, "HSE06-D3(BJ)": -0.56, "rev-vdW-DF2": -0.58, "RPBE": -0.3, "ωB97M-V on a cluster": -0.56}, {"member": "H₂O", "note": "Its own record lists a doubt. The bond may stay as a dative one, so this is an addition across it.", "r²SCAN+rVV10": -0.61, "CCSD(T) on a cluster": -0.53, "HSE06-D3(BJ)": -0.55, "rev-vdW-DF2": -0.54, "RPBE": -0.18, "ωB97M-V on a cluster": -0.54}], "agreement": {"margin": 0.03, "all methods but CCSD(T) on a cluster and RPBE and ωB97M-V on a cluster": {"on_each_member's_sign": {"agree": 3, "disagree": 0}, "on_each_pair's_order": {"agree": 2, "disagree": 0, "too_close_to_tell": 1}}, "all methods": {"on_each_member's_sign": {"agree": 3, "disagree": 0}, "on_each_pair's_order": {"agree": 2, "disagree": 0, "too_close_to_tell": 1}}, "HSE06-D3(BJ) against r²SCAN+rVV10": {"on_each_member's_sign": {"agree": 3, "disagree": 0}, "on_each_pair's_order": {"agree": 2, "disagree": 0, "too_close_to_tell": 1}, "mean_difference": 0.05, "mean_absolute_difference_as_percent_of_the_mean_size": 9.3, "mean_absolute_difference_in_changes_between_members_as_percent_of_their_mean_size": 20.0}, "rev-vdW-DF2 against r²SCAN+rVV10": {"on_each_member's_sign": {"agree": 3, "disagree": 0}, "on_each_pair's_order": {"agree": 2, "disagree": 0, "too_close_to_tell": 1}, "mean_difference": 0.0533, "mean_absolute_difference_as_percent_of_the_mean_size": 9.9, "mean_absolute_difference_in_changes_between_members_as_percent_of_their_mean_size": 12.0}, "CCSD(T) on a cluster against r²SCAN+rVV10": {"on_each_member's_sign": {"agree": 3, "disagree": 0}, "on_each_pair's_order": {"agree": 2, "disagree": 0, "too_close_to_tell": 1}, "mean_difference": 0.0633, "mean_absolute_difference_as_percent_of_the_mean_size": 11.7, "mean_absolute_difference_in_changes_between_members_as_percent_of_their_mean_size": 20.0}, "RPBE against r²SCAN+rVV10": {"on_each_member's_sign": {"agree": 3, "disagree": 0}, "on_each_pair's_order": {"agree": 2, "disagree": 0, "too_close_to_tell": 1}, "mean_difference": 0.367, "mean_absolute_difference_as_percent_of_the_mean_size": 67.9, "mean_absolute_difference_in_changes_between_members_as_percent_of_their_mean_size": 40.0}, "ωB97M-V on a cluster against r²SCAN+rVV10": {"on_each_member's_sign": {"agree": 3, "disagree": 0}, "on_each_pair's_order": {"agree": 2, "disagree": 0, "too_close_to_tell": 1}, "mean_difference": 0.0533, "mean_absolute_difference_as_percent_of_the_mean_size": 9.9, "mean_absolute_difference_in_changes_between_members_as_percent_of_their_mean_size": 20.0}}}, {"quantity": "the reaction energy, in eV", "methods_and_checks": ["Plane-wave PAW DFT on slabs in VASP 6.6.1, with no zero-point terms. A learned potential proposed the structures, r²SCAN+rVV10 converged them, and any other method is a single point on those. Where 17 saddles from the same search were set against experiments, mostly for small molecules on silicon and metals, r²SCAN+rVV10's energy from the gas was off by 0.38 eV on average (70% of their mean size), and too low in 16. Against seven measured activation energies of eliminations from silanes, halodisilanes and germanes in the gas, r²SCAN+rVV10 with zero-point terms was off by 0.18 eV on average (8%), and missed our mark on the changes between like reactions (0.28 eV off, or about 100% of their mean size). On those molecules ωB97M-V (7%) and CCSD(T) (5%) met our marks. The highest step of one atom's removal didn't predict the measured activation energies of eight whole etches of Si and SiO₂, and missed our mark. Three of those, all by halogens or their atoms, had a stage for which no path to a stable product was found, and the other five were off by 0.8 eV on average (about 80%). These checks, and any counts of repeated searches, are from calculations in our DFT code, another code. The quickest 26 of 28 steps that were searched afresh in both codes had the same sort of outcome, though in one a search found only a part of the path. Their r²SCAN+rVV10 barriers and other energies differed by a mean 0.018 eV (under 2%), and by at most 0.05 eV but for two reaction energies (0.13 and 0.28 eV), whose searches probably found different products. The other 2 weren't compared. RPBE has no dispersion term, so can put a state that dispersion binds, as it does a large adsorbed molecule, far too high. The methods' agreement is therefore also counted without it. A value “on a cluster” is a hybrid's on the slab, corrected to the named method on a cluster that is cut from it, and so isn't independent of that hybrid's."], "members": [{"member": "HCl", "note": "Its own record lists a doubt. The bond may stay as a dative one, so this is an addition across it.", "r²SCAN+rVV10": 0.78, "CCSD(T) on a cluster": 0.98, "HSE06-D3(BJ)": 0.83, "rev-vdW-DF2": 0.79, "RPBE": 1.45, "ωB97M-V on a cluster": 0.89}, {"member": "HF", "note": "Its own record lists a doubt. The bond may stay as a dative one, so this is an addition across it.", "r²SCAN+rVV10": 0.24, "CCSD(T) on a cluster": 0.45, "HSE06-D3(BJ)": 0.42, "rev-vdW-DF2": 0.31, "RPBE": 0.89, "ωB97M-V on a cluster": 0.38}, {"member": "H₂O", "note": "Its own record lists a doubt. The bond may stay as a dative one, so this is an addition across it.", "r²SCAN+rVV10": 0.54, "CCSD(T) on a cluster": 0.7, "HSE06-D3(BJ)": 0.67, "rev-vdW-DF2": 0.57, "RPBE": 1.26, "ωB97M-V on a cluster": 0.65}], "agreement": {"margin": 0.03, "all methods but CCSD(T) on a cluster and RPBE and ωB97M-V on a cluster": {"on_each_member's_sign": {"agree": 3, "disagree": 0}, "on_each_pair's_order": {"agree": 3, "disagree": 0}}, "all methods": {"on_each_member's_sign": {"agree": 3, "disagree": 0}, "on_each_pair's_order": {"agree": 3, "disagree": 0}}, "HSE06-D3(BJ) against r²SCAN+rVV10": {"on_each_member's_sign": {"agree": 3, "disagree": 0}, "on_each_pair's_order": {"agree": 3, "disagree": 0}, "mean_difference": 0.12, "mean_absolute_difference_as_percent_of_the_mean_size": 23.1, "mean_absolute_difference_in_changes_between_members_as_percent_of_their_mean_size": 24.1}, "rev-vdW-DF2 against r²SCAN+rVV10": {"on_each_member's_sign": {"agree": 3, "disagree": 0}, "on_each_pair's_order": {"agree": 3, "disagree": 0}, "mean_difference": 0.0367, "mean_absolute_difference_as_percent_of_the_mean_size": 7.1, "mean_absolute_difference_in_changes_between_members_as_percent_of_their_mean_size": 11.1}, "CCSD(T) on a cluster against r²SCAN+rVV10": {"on_each_member's_sign": {"agree": 3, "disagree": 0}, "on_each_pair's_order": {"agree": 3, "disagree": 0}, "mean_difference": 0.19, "mean_absolute_difference_as_percent_of_the_mean_size": 36.5, "mean_absolute_difference_in_changes_between_members_as_percent_of_their_mean_size": 9.3}, "RPBE against r²SCAN+rVV10": {"on_each_member's_sign": {"agree": 3, "disagree": 0}, "on_each_pair's_order": {"agree": 3, "disagree": 0}, "mean_difference": 0.68, "mean_absolute_difference_as_percent_of_the_mean_size": 130.8, "mean_absolute_difference_in_changes_between_members_as_percent_of_their_mean_size": 13.0}, "ωB97M-V on a cluster against r²SCAN+rVV10": {"on_each_member's_sign": {"agree": 3, "disagree": 0}, "on_each_pair's_order": {"agree": 3, "disagree": 0}, "mean_difference": 0.12, "mean_absolute_difference_as_percent_of_the_mean_size": 23.1, "mean_absolute_difference_in_changes_between_members_as_percent_of_their_mean_size": 5.6}}}]}